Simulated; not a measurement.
{"formula": "Ca2Ag5", "space_group": "Ibam", "property": "orbital make-up of the electronic states", "method": {"name": "r²SCAN, with Löwdin's projections of the states", "program": "our DFT code", "known_error": "In our tests on 61 crystals, our DFT code and VASP agreed within 0.05 eV on a centre and 1 point on a share nine times in ten, but another choice of orbitals often changes a share by 10 to 60% of itself, and typically moves a centre by 0.1 eV, or by 0.3 for an early metal's d and 0.7 for a metal's p."}, "notes": ["Our DFT code projects the states on free atoms' orbitals, made orthogonal by Löwdin's method, and our own script averages over energy, so counts and shares are approximate.", "A shell's centre is the mean energy of the middle 80% of its filled states, over all its element's atoms, and its marks are the means around their 10% and 90% points. Its count includes its share of the bonds, so a formally empty shell has one too.", "Energies are from the Fermi level, and states are counted down to −12 eV. A shell may have gaps between its marks, so its centre is a mean and needn't be a level. Weight in a distant band can pull a mark far out, and the centre too.", "Densities of states are of both spins, and are converged to about 5%, except beside narrow peaks and in dips. Those at the Fermi level are averaged over about 0.1 eV, so beside a steep edge they take in its tail.", "The empty d shell of Ca is projected on for the shares, and not for the counts.", "The d shell of Ca is wide enough to take in part of the neighbours' states, so its weight at the Fermi level can be too high."], "caution": "Some of these results are doubtful; see the notes after them.", "values": {"filled_shells": {"Ag 4d": {"electrons_per_atom": 9.9, "centre_eV": -4.96, "lower_mark_eV": -5.9, "upper_mark_eV": -4.0}}, "states_at_the_fermi_level_per_eV_per_atom": 0.38, "mean_states_per_eV_per_atom_in_ranges_from_the_fermi_level": {"−1.5 to 0 eV": 0.32, "−0.3 to 0 eV": 0.38, "0 to 0.3 eV": 0.38, "0 to 1.5 eV": 0.45}, "shares_at_the_fermi_level_percent": {"Ca 3d": 34, "Ag 4d": 6, "the rest": 60}, "states_at_the_fermi_level_per_eV_per_atom_of_its_element": {"Ca 3d": 0.46, "Ag 4d": 0.032}}, "structure": {"cell": {"a": 7.71, "b": 12.896, "c": 6.118}, "sites": [["Ca", "8j", 0.1882, 0.396, 0], ["Ag", "4a", 0, 0, 0.25], ["Ag", "8g", 0, 0.2226, 0.25], ["Ag", "8j", 0.228, 0.6397, 0]], "relaxed_in": "r²SCAN", "starting_structure": "a calculated one from the Alexandria database"}, "ground_state": {"method": "r²SCAN", "program": "our DFT code", "energy_above_hull_meV_per_atom": 45, "magnetic_order": "none"}, "notes_on_the_results": {"notes": ["Within 1.5 eV of the Fermi level the density of states, per eV and atom and averaged over about 0.1 eV, is highest (0.52) at +1.00 eV. Within 1.5 eV of the Fermi level it is lowest (0.26) at −1.25 eV.", "The rest of the states lies in shells that aren't named, such as most elements' outer s, or in no orbital, as between the atoms. At the Fermi level it is so large that the named shells are a poor description. Most metals' empty p shells aren't projected on, so their neighbours' counts and shares take in part of that weight."]}, "run_times": {"this_property": ["Our DFT code, r²SCAN single point with density of states, 2 runs (14 atoms, 7×7×7 k-mesh, 12×12×12 k-mesh for the density of states): 42 to 46 s each on 16 vCPUs (AMD EPYC).", "Of these, the runs added for the analysis of the shells (methods run: r²SCAN) used 11 vCPU-minutes.", "Of these, the runs added for the analysis of the Fermi level (methods run: r²SCAN) used 12 vCPU-minutes.", "A calculation may also rest on runs that weren't added for it."]}}